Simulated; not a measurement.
{"formula": "DyGaO3", "space_group": "Pnma", "property": "lattice thermal conductivity", "of": {"temperature_K": 300}, "method": {"name": "the phonons' Boltzmann equation with three-phonon, four-phonon and isotope scattering, and wave-like tunnelling between branches, on forces from r²SCAN", "program": "Our DFT code, phono3py 4.13 and FourPhonon 1.3, with our own scripts for the force constants", "known_error": "In our test of r²SCAN near 300 K on 44 crystals that are bonded in three dimensions, it lay typically 13% above single crystals' measured values and 50% above polycrystals', and one in ten was off by a factor of 2."}, "notes": ["The crystal is taken as perfectly ordered, and any mixing of its elements on one kind of site, as in a solid solution, would usually lower the conductivity, and greatly if their masses differ widely.", "The conductivity is a mean over directions, for the perfect lattice as it is at 0 K, whether or not that survives to this temperature.", "The force constants were fitted to the forces in 70 randomly displaced supercells, with Born charges found by perturbation theory in our DFT code with r²SCAN.", "The strongest bonds set the cubic forces' share, which says little of a loosely held atom.", "The carriers' medians are weighted by the heat that each mode carries, and that of the free path needn't be the product of the other two. These medians follow whichever modes still carry the heat, so more scattering can raise them.", "Branches are counted from the lowest at each wavevector.", "The phonons' mesh has 315 wavevectors, and a listed mode's share of the heat is that of all its equivalent wavevectors together. The modes nearest Γ also stand for the longer waves that the mesh misses, so their shares, and those of the lowest frequencies, depend on the mesh.", "Tunnelling between branches is in the conductivity, and is left out of the shares of the heat and of the medians.", "The 4f levels of Dy, which scatter phonons and hold heat in a real crystal, are left out.", "Wavevectors q are in the reciprocal axes of the conventional cell.", "Our tests of these vibrations against measurement had no crystal with a partly filled 4f shell in the core.", "The remaining notes are on the crystal's structure and ground state.", "Dy is calculated as trivalent, with its 4f electrons held in the core, so their moment and levels are left out. Its PAW file is pslibrary's, regenerated with an added f projector that was set by agreement with VASP.", "The gap in r²SCAN is usually too narrow, but the 4f levels that are left out, above all Pr's and Tb's, can really lie inside a wide gap, and make the real one narrower still."], "values": {"conductivity_W_per_m_K": 7.1, "conductivity_by_axis_W_per_m_K": {"a": 6.6, "b": 7.3, "c": 7.4}, "isotopically_pure_conductivity_W_per_m_K": 7.2, "conductivity_in_100_nm_grains_W_per_m_K": 4.5, "conductivity_by_axis_within_one_100_nm_grain_W_per_m_K": {"a": 4.3, "b": 4.8, "c": 4.4}, "frequency_below_which_heat_is_carried_in_100_nm_grains_cm-1": {"50%": 81, "90%": 288}, "percent_of_heat_by_the_lowest_three_branches_in_100_nm_grains": 58, "lattice_thermal_diffusivity_mm2_per_s": 2.4, "isochoric_heat_capacity_MJ_per_m3_K": 2.97, "heat_carriers": {"median_free_path_nm": 59, "median_speed_km_per_s": 3.0, "median_lifetime_ps": 16, "percent_of_heat_capacity_that_carries_half_the_heat": 0.51}, "frequency_below_which_heat_is_carried_cm-1": {"50%": 66, "90%": 218}, "percent_of_heat_by_frequency_cm-1": {"0 to 50": 33, "50 to 100": 43, "100 to 150": 7, "150 to 200": 4, "200 to 250": 5, "250 to 300": 2, "300 to 350": 1, "over 350": 5}, "percent_of_heat_by_branch": {"1": 19, "2": 25, "3": 29, "4": 2, "5": 1, "6": 1, "7 to 60": 22}, "modes_that_carry_the_most_heat": [{"branch": 3, "at": "q = (0, 0, 1/9)", "equivalent_wavevectors": 2, "frequency_cm-1": 43, "speed_km_per_s": 5.9, "lifetime_ps": 73, "percent_of_heat": 6.9}, {"branch": 3, "at": "q = (0, 1/5, 1/9)", "equivalent_wavevectors": 4, "frequency_cm-1": 67, "speed_km_per_s": 5.4, "lifetime_ps": 22, "percent_of_heat": 3.7}, {"branch": 3, "at": "q = (1/7, 0, 0)", "equivalent_wavevectors": 2, "frequency_cm-1": 51, "speed_km_per_s": 5.5, "lifetime_ps": 33, "percent_of_heat": 3.6}, {"branch": 3, "at": "q = (1/7, 1/5, 0)", "equivalent_wavevectors": 4, "frequency_cm-1": 77, "speed_km_per_s": 5.5, "lifetime_ps": 18, "percent_of_heat": 3.1}, {"branch": 3, "at": "q = (0, 1/5, 0)", "equivalent_wavevectors": 2, "frequency_cm-1": 51, "speed_km_per_s": 5.4, "lifetime_ps": 28, "percent_of_heat": 3.1}, {"branch": 3, "at": "q = (1/7, 1/5, 1/9)", "equivalent_wavevectors": 8, "frequency_cm-1": 85, "speed_km_per_s": 4.8, "lifetime_ps": 12, "percent_of_heat": 2.9}, {"branch": 3, "at": "q = (1/7, 0, 1/9)", "equivalent_wavevectors": 4, "frequency_cm-1": 66, "speed_km_per_s": 5.5, "lifetime_ps": 15, "percent_of_heat": 2.6}, {"branch": 2, "at": "q = (1/7, 0, 1/9)", "equivalent_wavevectors": 4, "frequency_cm-1": 41, "speed_km_per_s": 3.5, "lifetime_ps": 36, "percent_of_heat": 2.5}], "heat_capacity_weighted_anharmonic_linewidth_percent_of_frequency": 2.2, "cubic_forces_at_classical_thermal_displacements_percent_of_harmonic": 14, "four_phonon_percent_of_heat_carrying_phonons_scattering": 6, "tunnelling_percent_of_conductivity": 7}, "structure": {"cell": {"a": 5.532, "b": 7.537, "c": 5.244}, "sites": [["Dy", "4c", 0.0678, 0.25, 0.4814], ["Ga", "4a", 0, 0, 0], ["O", "4c", 0.4657, 0.25, 0.6061], ["O", "8d", 0.1969, 0.5545, 0.6953]], "relaxed_in": "r²SCAN", "starting_structure": "a calculated one from the Materials Project"}, "ground_state": {"method": "r²SCAN", "program": "our DFT code", "energy_above_hull_meV_per_atom": 25, "magnetic_order_without_4f_moments": "none"}, "notes_on_the_results": {"notes": ["The conductivity would be 6% higher without four-phonon scattering, and unchanged in the relaxation-time approximation.", "Our own correction for the longest sound waves, which phono3py's mesh samples poorly, gives 17% of the conductivity.", "The grains' walls are taken to scatter every phonon. The conductivity in grains includes 0.50 W/(m K) of tunnelling, which was calculated again with the walls' scattering added to the modes' widths. The values by axis within one grain include tunnelling.", "Tunnelling isn't calculated again for the mean values without four-phonon scattering and with one isotope of each element, but is held at 0.50 W/(m K).", "By the fitted force constants, the lowest optical mode at Γ is 89 cm⁻¹, moving the atoms mostly along b, with 83% of its kinetic energy on Dy; and the lowest mode of the waves that double the cell, at q = (0, 1/2, 0), is 71 cm⁻¹, moving the atoms mostly along c, with 68% of its kinetic energy on Dy, 20% on Ga and 13% on O. A mode can be low because its atoms are heavy, so these shares needn't show which atom is held most loosely.", "A separate calculation of its harmonic spectrum, by frozen waves, found no imaginary mode at its own wavevectors."]}, "run_times": {"this_property": ["Drawing of randomly displaced supercells: 2 s on 4 vCPUs (AMD EPYC).", "Our DFT code, r²SCAN single point, 68 runs: from 5 s (80 atoms, 4 k-points) to 22 s (100 atoms, 6 k-points) on 16 vCPUs, summing to 15 min.", "Our DFT code, r²SCAN single point, 6 runs (60 atoms, 6 k-points): 22 to 28 s each on 4 vCPUs (AMD EPYC), summing to 2.5 min.", "Our DFT code, r²SCAN DFPT permittivity and Born charges with their ground state (20 atoms, 54 k-points, 96-point k-mesh for the field's response in a reduced basis): 2.0 min on 16 vCPUs (AMD EPYC).", "phono3py and FourPhonon, phonon Boltzmann transport with three-phonon scattering and randomly sampled four-phonon processes, after a fit of force constants to given forces (20 atoms, 315 three-phonon q-points): 5.6 min on 16 vCPUs (AMD EPYC).", "Together these used 6.1 vCPU-hours."]}}